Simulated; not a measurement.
{"formula": "K2Te", "space_group": "Fm-3m", "property": "the gap and the moments in a hybrid functional", "method": {"name": "a hybrid functional, starting from the crystal as relaxed in r²SCAN+rVV10", "program": "dft", "settings": {"hybrid": "B3LYP"}, "run_in": "B3LYP", "as_run": ["The DFT code calculated the crystal as relaxed in r²SCAN+rVV10, with no atom moved, in B3LYP, which has 20% exact exchange at every range, with parameters fitted to molecules."], "in_general": "Bands and any moments are made self-consistent in the hybrid from the ground state's magnetic order, with atoms held and without spin–orbit coupling. The less a crystal screens, the more exact exchange it needs. In our tests against 125 nonmagnetic solids' measured gaps, HSE06 was mostly nearer where PBE0 gave under 5 eV, which averaged 0.5 too wide. PBE0 was nearer above. Beyond 6.5 eV both fell short. The DFT code gives the levels and the moments, and our own scripts find the band edges among them.", "caveats": ["Spin–orbit coupling, which is left out, may narrow this gap. In our tests on 257 tellurides, pooled over methods from PBE and r²SCAN to hybrids and G₀W₀, it took 0.2 eV off the gap in the median, and up to 0.6."]}, "notes": ["The DFT code calculated the crystal as relaxed in r²SCAN+rVV10, with no atom moved, in B3LYP, which has 20% exact exchange at every range, with parameters fitted to molecules."], "structure": {"cell": {"a": 8.12}, "sites": [["K", "8c", 0.25, 0.25, 0.25], ["Te", "4a", 0, 0, 0]], "relaxed_in": "r²SCAN+rVV10", "starting_structure": "a measured one from the Crystallography Open Database"}, "values": {"band_gap_by_B3LYP_in_eV": 3.38}, "notes_on_the_results": {"notes": ["Band gap (B3LYP): 3.38 eV, indirect, from L to Γ. The least direct gap is 3.43 eV, at Γ. Spin–orbit coupling, which is left out, may narrow this gap. In our tests on 257 tellurides, pooled over methods from PBE and r²SCAN to hybrids and G₀W₀, it took 0.2 eV off the gap in the median, and up to 0.6. r²SCAN+rVV10's own gap is 2.54 eV, and its least direct gap is 2.60 eV."]}, "run_times": {"this_calculation": ["B3LYP single point with band energies (3 atoms, 4×4×4 k-mesh, bands at 1 k-point): 6 s on 16 vCPUs (AMD EPYC)."]}}